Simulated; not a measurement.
{"formula": "Zr2MoO4(PO4)2", "space_group": "Pbcn", "property": "phonon spectrum", "method": {"name": "harmonic phonons by finite displacements in r²SCAN", "program": "The DFT code for the forces and phonopy 4.13 for the interpolation, with our own scripts for the force constants and sums", "known_error": "In our tests of r²SCAN on insulators without moments, the highest optical frequency at Γ, without any longitudinal shift, was typically 1.3% from the measured one (91 crystals) and the entropy at 298 K 1.2% (62), with nine in ten within about 6 and 4%, but one soft polar mode was 30% too low."}, "notes": ["The force constants are from frozen waves at 8 distinct wavevectors, on a superlattice that is at least 18 Å across.", "The LO–TO splitting is from Born charges and ε∞ found by perturbation theory with r²SCAN.", "The optical frequencies at Γ are without the shift of the longitudinal modes.", "The sums over the modes are given whether or not the crystal survives to each temperature, and leave out anharmonicity and thermal expansion.", "An instability between the calculated wavevectors could be missed, as could a weak one to a uniform strain.", "The Debye temperature is that of a Debye spectrum with the same mean frequency, and can lie far from the usual one, which rests on the sound waves.", "The dispersion's lines are in the reciprocal axes of the conventional cell, and run from Γ up to the wave that doubles the primitive cell. A point with * is interpolated, which is least sure for the lowest branches, and can make a real mode imaginary. At ζ = 0 the longitudinal modes have their shift for that direction. Only the lowest and the highest modes are listed, and … stands for the rest.", "Wavevectors q are in the reciprocal axes of the conventional cell.", "The remaining notes are on the crystal's structure and ground state.", "In a wide-gap oxide of Ti, V, Nb, Ta, Mo or W, the gap in r²SCAN is typically 0 to 15% below the measured edge of absorption, by our tests."], "structure": {"cell": {"a": 12.383, "b": 9.231, "c": 9.392}, "sites": [["Zr", "8d", 0.1301, 0.2263, 0.0473], ["Mo", "4c", 0, 0.5377, 0.25], ["P", "8d", 0.1436, 0.1164, 0.3942], ["O", "8d", 0.0284, 0.1699, 0.4173], ["O", "8d", 0.0693, 0.3514, 0.8723], ["O", "8d", 0.0935, 0.4263, 0.1609], ["O", "8d", 0.1514, 0.0457, 0.9278], ["O", "8d", 0.1762, 0.141, 0.2382], ["O", "8d", 0.2202, 0.1992, 0.493]], "relaxed_in": "r²SCAN", "starting_structure": "a calculated one from the Materials Project"}, "values": {"has_imaginary_modes": false, "highest_frequency_cm-1": 1217, "optical_frequencies_at_gamma_cm-1": [37, 50, 65, 66, 67, 68, 68, 70, 70, 72, 78, 80, 80, 86, 88, 92, 97, 100, 102, 105, 106, 111, 118, 120, 125, 126, 130, 130, 132, 135, 136, 138, 141, 143, 145, 145, 151, 158, 158, 161, 164, 164, 165, 167, 171, 178, 179, 185, 185, 194, 198, 200, 201, 204, 206, 206, 208, 212, 212, 216, 222, 222, 223, 225, 227, 228, 236, 238, 239, 249, 253, 257, 264, 266, 273, 273, 276, 281, 284, 285, 291, 291, 295, 298, 298, 300, 300, 306, 306, 306, 308, 308, 311, 315, 316, 319, 319, 325, 330, 331, 333, 336, 339, 340, 340, 343, 347, 349, 352, 355, 365, 365, 371, 379, 386, 394, 403, 405, 409, 412, 413, 413, 418, 418, 419, 420, 422, 423, 425, 568, 571, 571, 572, 573, 574, 575, 575, 577, 578, 579, 581, 585, 589, 596, 600, 625, 629, 630, 632, 635, 638, 642, 651, 817, 819, 822, 822, 823, 824, 864, 864, 864, 870, 870, 874, 981, 981, 986, 986, 999, 1000, 1001, 1003, 1005, 1005, 1006, 1008, 1008, 1009, 1018, 1018, 1023, 1024, 1025, 1033, 1033, 1067, 1067, 1070, 1072, 1074, 1074, 1075, 1090, 1163, 1171, 1172, 1174, 1182, 1189, 1189], "highest_longitudinal_frequency_at_gamma_cm-1": 1217, "frequencies_at_zone_boundary_cm-1": {"q = (1/2, 1/2, 0)": [30, 30, 30, 30, 59, 59, 59, 59, 77, 77, 79, 79, 82, 82, 86, 86, 91, 91, 94, 94, 102, 102, 111, 111, 116, 116, 125, 125, 130, 130, 136, 136, 139, 139, 145, 145, 149, 149, 151, 151, 166, 166, 167, 167, 171, 171, 172, 172, 186, 186, 189, 189, 194, 194, 197, 197, 200, 200, 202, 202, 204, 204, 212, 212, 217, 217, 221, 221, 222, 222, 230, 230, 244, 244, 251, 251, 261, 261, 268, 268, 285, 285, 287, 287, 296, 296, 300, 300, 302, 302, 308, 308, 312, 312, 316, 316, 317, 317, 328, 328, 332, 332, 334, 334, 341, 341, 345, 345, 352, 352, 354, 354, 366, 366, 375, 375, 382, 382, 404, 404, 407, 407, 416, 416, 416, 416, 419, 419, 423, 423, 426, 426, 571, 571, 573, 573, 573, 573, 577, 577, 579, 579, 588, 588, 590, 590, 593, 593, 628, 628, 631, 631, 636, 636, 640, 640, 819, 819, 821, 821, 822, 822, 864, 864, 866, 866, 895, 895, 979, 979, 987, 987, 1000, 1000, 1002, 1002, 1007, 1007, 1008, 1008, 1015, 1015, 1020, 1020, 1024, 1024, 1030, 1030, 1067, 1067, 1071, 1071, 1075, 1075, 1078, 1078, 1136, 1136, 1173, 1173, 1181, 1181, 1210, 1210], "q = (0, 1/2, 0)": [34, 34, 49, 49, 54, 54, 60, 60, 65, 65, 75, 75, 76, 76, 89, 89, 91, 91, 98, 98, 100, 100, 106, 106, 111, 111, 125, 125, 126, 126, 138, 138, 140, 140, 141, 141, 150, 150, 156, 156, 161, 161, 169, 169, 173, 173, 173, 173, 176, 176, 184, 184, 188, 188, 190, 190, 196, 196, 205, 205, 210, 210, 212, 212, 217, 217, 219, 219, 231, 231, 235, 235, 253, 253, 260, 260, 270, 270, 272, 272, 284, 284, 289, 289, 291, 291, 299, 299, 300, 300, 302, 302, 307, 307, 314, 314, 322, 322, 327, 327, 332, 332, 337, 337, 339, 339, 341, 341, 349, 349, 352, 352, 372, 372, 377, 377, 382, 382, 402, 402, 406, 406, 413, 413, 416, 416, 420, 420, 425, 425, 425, 425, 568, 568, 572, 572, 572, 572, 577, 577, 579, 579, 583, 583, 590, 590, 598, 598, 629, 629, 629, 629, 635, 635, 643, 643, 819, 819, 821, 821, 822, 822, 865, 865, 866, 866, 897, 897, 979, 979, 987, 987, 1000, 1000, 1002, 1002, 1006, 1006, 1009, 1009, 1014, 1014, 1020, 1020, 1025, 1025, 1031, 1031, 1067, 1067, 1073, 1073, 1073, 1073, 1081, 1081, 1134, 1134, 1167, 1167, 1186, 1186, 1206, 1206], "q = (1/2, 0, 1/2)": [36, 36, 36, 36, 64, 64, 64, 64, 72, 72, 72, 72, 85, 85, 85, 85, 94, 94, 94, 94, 107, 107, 107, 107, 121, 121, 121, 121, 127, 127, 127, 127, 143, 143, 143, 143, 152, 152, 152, 152, 166, 166, 166, 166, 171, 171, 171, 171, 184, 184, 184, 184, 194, 194, 194, 194, 204, 204, 204, 204, 212, 212, 212, 212, 221, 221, 221, 221, 228, 228, 228, 228, 252, 252, 252, 252, 257, 257, 257, 257, 290, 290, 290, 290, 298, 298, 298, 298, 306, 306, 306, 306, 316, 316, 316, 316, 321, 321, 321, 321, 326, 326, 326, 326, 342, 342, 342, 342, 352, 352, 352, 352, 367, 367, 367, 367, 403, 403, 403, 403, 409, 409, 409, 409, 416, 416, 416, 416, 426, 426, 426, 426, 571, 571, 571, 571, 575, 575, 575, 575, 585, 585, 585, 585, 592, 592, 592, 592, 631, 631, 631, 631, 636, 636, 636, 636, 821, 821, 821, 821, 852, 852, 852, 852, 873, 873, 873, 873, 984, 984, 984, 984, 1002, 1002, 1002, 1002, 1008, 1008, 1008, 1008, 1012, 1012, 1012, 1012, 1029, 1029, 1029, 1029, 1069, 1069, 1069, 1069, 1077, 1077, 1077, 1077, 1164, 1164, 1164, 1164, 1185, 1185, 1185, 1185], "q = (0, 0, 1/2)": [37, 37, 54, 54, 59, 59, 68, 68, 72, 72, 75, 75, 80, 80, 82, 82, 84, 84, 90, 90, 110, 110, 115, 115, 115, 115, 124, 124, 125, 125, 136, 136, 137, 137, 138, 138, 140, 140, 149, 149, 156, 156, 168, 168, 170, 170, 174, 174, 174, 174, 183, 183, 189, 189, 193, 193, 201, 201, 204, 204, 212, 212, 213, 213, 223, 223, 224, 224, 234, 234, 238, 238, 254, 254, 260, 260, 273, 273, 279, 279, 283, 283, 284, 284, 296, 296, 297, 297, 299, 299, 301, 301, 315, 315, 318, 318, 320, 320, 321, 321, 323, 323, 330, 330, 337, 337, 338, 338, 350, 350, 355, 355, 366, 366, 367, 367, 398, 398, 402, 402, 409, 409, 412, 412, 416, 416, 418, 418, 424, 424, 426, 426, 570, 570, 571, 571, 573, 573, 575, 575, 580, 580, 584, 584, 592, 592, 595, 595, 629, 629, 632, 632, 636, 636, 638, 638, 821, 821, 821, 821, 847, 847, 857, 857, 869, 869, 878, 878, 983, 983, 985, 985, 1001, 1001, 1004, 1004, 1006, 1006, 1008, 1008, 1009, 1009, 1020, 1020, 1029, 1029, 1030, 1030, 1070, 1070, 1070, 1070, 1073, 1073, 1082, 1082, 1152, 1152, 1166, 1166, 1182, 1182, 1190, 1190], "q = (1/2, 0, 0)": [39, 39, 39, 39, 54, 54, 59, 59, 60, 60, 68, 68, 81, 81, 93, 93, 95, 95, 97, 97, 100, 100, 106, 106, 107, 107, 113, 113, 121, 121, 123, 123, 136, 136, 144, 144, 148, 148, 157, 157, 159, 159, 166, 166, 169, 169, 180, 180, 185, 185, 193, 193, 194, 194, 201, 201, 201, 201, 211, 211, 212, 212, 213, 213, 219, 219, 221, 221, 226, 226, 248, 248, 250, 250, 252, 252, 256, 256, 259, 259, 289, 289, 294, 294, 296, 296, 298, 298, 301, 301, 302, 302, 310, 310, 316, 316, 320, 320, 322, 322, 334, 334, 335, 335, 338, 338, 345, 345, 353, 353, 354, 354, 364, 364, 374, 374, 382, 382, 399, 399, 411, 411, 415, 415, 415, 415, 417, 417, 421, 421, 424, 424, 570, 570, 572, 572, 573, 573, 575, 575, 579, 579, 583, 583, 590, 590, 595, 595, 627, 627, 635, 635, 638, 638, 646, 646, 818, 818, 822, 822, 824, 824, 866, 866, 867, 867, 876, 876, 981, 981, 987, 987, 1000, 1000, 1003, 1003, 1004, 1004, 1007, 1007, 1009, 1009, 1018, 1018, 1025, 1025, 1032, 1032, 1067, 1067, 1069, 1069, 1073, 1073, 1083, 1083, 1165, 1165, 1174, 1174, 1180, 1180, 1189, 1189], "q = (1/2, 1/2, 1/2)": [43, 43, 43, 43, 59, 59, 59, 59, 66, 66, 66, 66, 75, 75, 75, 75, 93, 93, 93, 93, 96, 96, 96, 96, 120, 120, 120, 120, 132, 132, 132, 132, 136, 136, 136, 136, 151, 151, 151, 151, 163, 163, 163, 163, 175, 175, 175, 175, 182, 182, 182, 182, 196, 196, 196, 196, 209, 209, 209, 209, 219, 219, 219, 219, 226, 226, 226, 226, 240, 240, 240, 240, 244, 244, 244, 244, 255, 255, 255, 255, 288, 288, 288, 288, 297, 297, 297, 297, 306, 306, 306, 306, 313, 313, 313, 313, 322, 322, 322, 322, 327, 327, 327, 327, 337, 337, 337, 337, 351, 351, 351, 351, 370, 370, 370, 370, 395, 395, 395, 395, 410, 410, 410, 410, 416, 416, 416, 416, 429, 429, 429, 429, 572, 572, 572, 572, 575, 575, 575, 575, 582, 582, 582, 582, 591, 591, 591, 591, 632, 632, 632, 632, 635, 635, 635, 635, 821, 821, 821, 821, 848, 848, 848, 848, 876, 876, 876, 876, 986, 986, 986, 986, 1003, 1003, 1003, 1003, 1005, 1005, 1005, 1005, 1016, 1016, 1016, 1016, 1028, 1028, 1028, 1028, 1070, 1070, 1070, 1070, 1076, 1076, 1076, 1076, 1156, 1156, 1156, 1156, 1193, 1193, 1193, 1193], "q = (0, 1/2, 1/2)": [51, 51, 51, 51, 64, 64, 64, 64, 70, 70, 70, 70, 77, 77, 77, 77, 85, 85, 85, 85, 99, 99, 99, 99, 109, 109, 109, 109, 128, 128, 128, 128, 134, 134, 134, 134, 146, 146, 146, 146, 166, 166, 166, 166, 170, 170, 170, 170, 181, 181, 181, 181, 192, 192, 192, 192, 209, 209, 209, 209, 225, 225, 225, 225, 231, 231, 231, 231, 235, 235, 235, 235, 253, 253, 253, 253, 271, 271, 271, 271, 282, 282, 282, 282, 298, 298, 298, 298, 304, 304, 304, 304, 311, 311, 311, 311, 319, 319, 319, 319, 325, 325, 325, 325, 336, 336, 336, 336, 349, 349, 349, 349, 370, 370, 370, 370, 395, 395, 395, 395, 409, 409, 409, 409, 417, 417, 417, 417, 429, 429, 429, 429, 569, 569, 569, 569, 576, 576, 576, 576, 580, 580, 580, 580, 593, 593, 593, 593, 632, 632, 632, 632, 636, 636, 636, 636, 821, 821, 821, 821, 847, 847, 847, 847, 877, 877, 877, 877, 986, 986, 986, 986, 1003, 1003, 1003, 1003, 1005, 1005, 1005, 1005, 1016, 1016, 1016, 1016, 1029, 1029, 1029, 1029, 1070, 1070, 1070, 1070, 1077, 1077, 1077, 1077, 1154, 1154, 1154, 1154, 1192, 1192, 1192, 1192]}, "dispersion_cm-1": {"(ζ, 0, 0)": {"ζ = 0": [0, 0, 0, 37, 50, 65, 66, 67, 68, 69, 70, 71, 73, 78, 80, 80, 86, "…", 1174, 1181, 1189, 1189, 1189], "ζ = 1/4*": [20, 20, 32, 44, 51, 56, 59, 64, 66, 69, 69, 73, 75, 79, 83, "…", 1174, 1179, 1187, 1189, 1189], "ζ = 1/2": [39, 39, 39, 39, 54, 54, 59, 59, 60, 60, 68, 68, 81, 81, 93, 93, 95, 95, 97, 97, 100, 100, 106, 106, 107, 107, 113, 113, 121, 121, 123, 123, "…", 1083, 1083, 1165, 1165, 1174, 1174, 1180, 1180, 1189, 1189]}, "(0, ζ, 0)": {"ζ = 0": [0, 0, 0, 37, 50, 65, 66, 67, 68, 69, 70, 71, 73, 78, 80, 80, 86, "…", 1172, 1174, 1181, 1189, 1217], "ζ = 1/4*": [27, 32, 42, 47, 51, 53, 56, 61, 65, 67, 68, 71, 73, 83, 91, "…", 1170, 1183, 1189, 1192, 1214], "ζ = 1/2": [34, 34, 49, 49, 54, 54, 60, 60, 65, 65, 75, 75, 76, 76, 89, 89, 91, 91, 98, 98, 100, 100, 106, 106, 111, 111, 125, 125, 125, 125, "…", 1081, 1081, 1134, 1134, 1167, 1167, 1186, 1186, 1206, 1206]}, "(0, 0, ζ)": {"ζ = 0": [0, 0, 0, 37, 50, 65, 66, 67, 68, 69, 70, 71, 73, 78, 80, 82, 86, "…", 1172, 1174, 1181, 1189, 1190], "ζ = 1/4*": [25, 32, 46, 51, 54, 59, 61, 66, 69, 72, 72, 74, 76, 78, 78, "…", 1169, 1179, 1182, 1190, 1190], "ζ = 1/2": [37, 37, 54, 54, 59, 59, 68, 68, 72, 72, 75, 75, 81, 81, 82, 82, 84, 84, 90, 90, 110, 110, 115, 115, 115, 115, 124, 124, 125, 125, "…", 1082, 1082, 1152, 1152, 1166, 1166, 1182, 1182, 1190, 1190]}}, "density_of_states": {"bin_width_cm-1": 100, "percent_of_modes": [10, 17, 16, 15, 6, 8, 4, 0, 6, 2, 11, 4, 0]}, "mean_frequency_cm-1": 457, "mean_frequency_by_element_cm-1": {"Zr": 230, "Mo": 310, "P": 655, "O": 474}, "debye_temperature_of_the_mean_frequency_K": 877, "widest_gap_cm-1": 166, "branch_groups": [{"branches": 132, "range_cm-1": [0, 431], "kinetic_energy_percent": {"O": 71, "Zr": 17}}, {"branches": 16, "range_cm-1": [568, 600], "kinetic_energy_percent": {"O": 57, "P": 39}}, {"branches": 8, "range_cm-1": [625, 651], "kinetic_energy_percent": {"O": 64, "P": 31}}, {"branches": 12, "range_cm-1": [817, 916], "kinetic_energy_percent": {"O": 79, "Mo": 18}}, {"branches": 4, "range_cm-1": [978, 988], "kinetic_energy_percent": {"O": 96}}, {"branches": 16, "range_cm-1": [999, 1033], "kinetic_energy_percent": {"O": 63, "P": 36}}, {"branches": 8, "range_cm-1": [1067, 1090], "kinetic_energy_percent": {"O": 97}}, {"branches": 8, "range_cm-1": [1117, 1217], "kinetic_energy_percent": {"O": 69, "P": 30}}], "zero_point_energy_meV_per_atom": 85.0, "vibrational_free_energy_meV_per_atom": {"50 K": 85, "100 K": 83, "200 K": 74, "298 K": 57, "600 K": -24, "1000 K": -185}, "vibrational_entropy_J_per_K_mol_atoms": {"50 K": 1.7, "100 K": 5.3, "200 K": 12.7, "298 K": 18.8, "600 K": 32.5, "1000 K": 44.2}, "isochoric_heat_capacity_J_per_K_mol_atoms": {"50 K": 3.2, "100 K": 7.7, "200 K": 13.6, "298 K": 17.0, "600 K": 21.8, "1000 K": 23.7}, "isochoric_specific_heat_at_298_K_J_per_g_K": 0.542, "mean_on_site_force_constant_N_per_m": {"Zr": 389, "Mo": 997, "P": 1009, "O": 323}, "rms_displacement_along_one_axis_at_298_K_Å": {"Zr": 0.075, "Mo": 0.084, "P": 0.079, "O": 0.129}, "rms_displacement_along_one_axis_at_0_K_Å": {"Zr": 0.035, "Mo": 0.035, "P": 0.041, "O": 0.066}, "rms_displacement_by_axis_at_298_K_Å": {"Zr": {"a": 0.076, "b": 0.075, "c": 0.075}, "Mo": {"a": 0.105, "b": 0.072, "c": 0.07}, "P": {"a": 0.069, "b": 0.086, "c": 0.081}, "O": {"a": 0.128, "b": 0.133, "c": 0.126}}}, "ground_state": {"method": "r²SCAN", "program": "dft", "energy_above_hull_meV_per_atom": 0, "magnetic_order": "none"}, "notes_on_the_results": {"notes": ["The zone's boundary is listed only where a wave doubles the cell. The softest mode there has 61% of its kinetic energy on O, 17% on Mo and 16% on Zr. O moves furthest."]}, "run_times": {"this_property": ["r²SCAN single point, 235 runs: from 27 s (68 atoms, 16 k-points) to 1.7 min (136 atoms, 8 k-points) on 16 vCPUs (AMD EPYC), summing to 3.6 h.", "r²SCAN DFPT permittivity and Born charges with their ground state (68 atoms, 8 k-points, further k-points of its own for the field's response): 77 s on 16 vCPUs (AMD EPYC).", "phonopy, phonon spectrum and thermal properties from given force constants (68 atoms): 16 s on 4 vCPUs (AMD EPYC).", "phonopy, phonon density of states from given force constants (68 atoms): 5 s on 4 vCPUs (AMD EPYC).", "phonopy, phonon dispersion from given force constants (68 atoms): 4 s on 4 vCPUs (AMD EPYC).", "Together these used 58 vCPU-hours."]}}